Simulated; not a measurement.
{"formula": "Pa(BH4)3", "space_group": "Fm-3c", "property": "electric field gradients and quadrupole couplings", "method": {"name": "r²SCAN", "program": "dft", "known_error": "In our tests on 74 crystals, none a known magnet or with a U, 83 quadrupole couplings lay typically 10% from the measured ones, but small ones can be far off, and in four salts with nearly degenerate d orbitals Fe's Mössbauer splittings were mostly 1.6 to 3 times too large."}, "notes": ["The gradients are for atoms at rest. Vzz is the tensor's principal value of largest size. A coupling is the size of eQVzz/h, for the isotope's tabulated quadrupole moment Q (Stone, IAEA, INDC(NDS)-0833, 2021).", "Spin–orbit coupling is left out, which can move the gradients at and beside Pa. In our tests it moved some heavy elements' by next to nothing, and Bi's in Bi₂Se₃ by over half.", "Our tests had no ²H.", "The remaining notes are on the crystal's structure and ground state.", "Few compounds of Pa have been made, so a missing competing phase is likelier than usual.", "A partly filled 5f shell has several states in r²SCAN, and a calculation can end in one that is up to 0.1 eV per atom above the lowest, with another gap and another ranking of the magnetic orders.", "r²SCAN puts the filled 5f levels of protactinium too high and the empty ones too low, so the real gap may be much wider than r²SCAN's.", "The ground state's two gaps alone don't show whether spin–orbit coupling has inverted the bands.", "With spin–orbit coupling a gap in r²SCAN is usually too narrow, unless the bands are inverted, so it needn't be nearer the real one than the gap without.", "r²SCAN can choose the wrong magnetic order, or give one to a crystal that really has none."], "caution": "The crystal's structure or ground state is in some doubt; see the notes after the results.", "values": {"sites": {"Pa": {"Vzz_1e21_V_per_m2": null}, "B": {"Vzz_1e21_V_per_m2": -0.28, "asymmetry": 0.28, "Vzz_axis": "along ⟨100⟩", "isotope": "11B", "quadrupole_coupling_size_MHz": 0.274, "highest_NQR_line_MHz": 0.139}, "H": {"Vzz_1e21_V_per_m2": 1.71, "asymmetry": 0.22, "isotope": "2H", "quadrupole_coupling_size_MHz": 0.118, "highest_NQR_line_MHz": 0.095}}}, "structure": {"cell": {"a": 11.427}, "sites": [["Pa", "8b", 0, 0, 0], ["B", "24c", 0.25, 0, 0], ["H", "96i", 0, 0.0894, 0.19]], "relaxed_in": "r²SCAN", "starting_structure": "a calculated one from the Alexandria database"}, "ground_state": {"method": "r²SCAN", "program": "dft", "energy_above_hull_meV_per_atom": 26, "magnetic_order": "ferromagnetic", "kind_of_order_is_decided_in_this_method": false}, "notes_on_the_results": {"notes": ["In 10²¹ V/m², Vzz comes out as −23.0 (asymmetry 0.07) at Pa. That isn't given as a value, since the f shell may be partly filled, and this calculation can't be relied on for which of its orbitals are filled.", "By Löwdin's projections, B's p orbital along the axis of Vzz holds 0.93 electrons, and the two across it 0.85 each on average. These counts move charge from anions to cations, so they compare only between sites with like neighbours, and to about 0.03 electron. In our tests an imbalance of under 0.2 electron followed the gradient poorly.", "The gradients are those of the magnetic state, whose order, uneven filling of the orbitals or slight distortion can give a site a gradient or an asymmetry that the structure's symmetry forbids. Where it makes a site's atoms differ, the largest is given. Vzz runs from −0.28 to −0.21 at B and from +1.65 to +1.71 at H. An NQR line leaves out the hyperfine field of that order, which would split it.", "The remaining notes are on the crystal's structure and ground state.", "The ground state's moments on protactinium are the spins alone, without the orbital moments that spin–orbit coupling brings. The real moments on protactinium, and their order, may be quite different, or they may vanish.", "A distortion to a lower symmetry shifts atoms by up to 0.02 Å, which is averaged out in the structure that is given."]}, "run_times": {"this_property": ["r²SCAN single point with electric field gradients (64 atoms, 64 k-points, spin-polarised): 42 s on 16 vCPUs (Intel Xeon).", "r²SCAN single point (64 atoms, 64 k-points, spin-polarised): 86 s on 16 vCPUs (Intel Xeon).", "Together these used 34 vCPU-minutes."]}}